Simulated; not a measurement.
{"formula": "HgCd2S3", "space_group": "Cc", "property": "shifts of the vibrations at Γ with pressure", "method": {"name": "harmonic modes at Γ, from force constants by displacements in r²SCAN+rVV10, in cells with 2% less and more volume, with the shape and atoms relaxed", "program": "The DFT code, with our own scripts for the modes and their slopes", "known_error": "In our tests on 14 insulators without moments, half of 62 measured slopes, all under 10 cm⁻¹ per GPa, were met within 0.4, and nine in ten within 1.1."}, "notes": ["A Grüneisen parameter is −d ln ν/d ln V, and a slope is that times the frequency over the bulk modulus, both at zero pressure and 0 K.", "Under 50 cm⁻¹ neither a Grüneisen parameter nor a slope counts as a value, since a small error in the forces can change them much.", "In our tests, two codes' Grüneisen parameters differed by up to 0.15 for lines above 170 cm⁻¹, and mostly by up to 0.4 for those from 90 to 150, and none under 90 was compared. For a line near 90 cm⁻¹ that pressure softens fast, they were −5.9 and −4.4.", "Polar modes are taken at their transverse frequencies.", "The cell's angles change too, so the axes' changes needn't add up to the volume's.", "The values leave out spin–orbit coupling.", "The remaining notes are on the crystal's structure and ground state.", "Without spin–orbit coupling, a narrow gap in r²SCAN+rVV10 of a compound of Sb, Te, Hg or Tl can be too wide as well as too narrow."], "values": {"highest_mode_slope_cm-1_per_GPa": 6.8, "highest_mode_gruneisen_parameter": 1.43, "least_gruneisen_parameter_of_modes_from_50_cm-1": -1.0, "modes": [{"frequency_cm-1": 25, "symmetry": "A″", "allowed_in": "Raman and infrared", "gruneisen_parameter": null, "slope_cm-1_per_GPa": null, "kinetic_energy_and_motion": "Hg 76%, Cd 15%"}, {"frequency_cm-1": 27, "symmetry": "A′", "allowed_in": "Raman and infrared", "gruneisen_parameter": null, "slope_cm-1_per_GPa": null, "kinetic_energy_and_motion": "Hg 68%, Cd 23%"}, {"frequency_cm-1": 34, "symmetry": "A″", "allowed_in": "Raman and infrared", "gruneisen_parameter": null, "slope_cm-1_per_GPa": null, "kinetic_energy_and_motion": "Hg 57%, Cd 33%"}, {"frequency_cm-1": 35, "symmetry": "A′", "allowed_in": "Raman and infrared", "gruneisen_parameter": null, "slope_cm-1_per_GPa": null, "kinetic_energy_and_motion": "Hg 46%, Cd 44%"}, {"frequency_cm-1": 41, "symmetry": "A′", "allowed_in": "Raman and infrared", "gruneisen_parameter": null, "slope_cm-1_per_GPa": null, "kinetic_energy_and_motion": "Cd 61%, Hg 27%"}, {"frequency_cm-1": 47, "symmetry": "A″", "allowed_in": "Raman and infrared", "gruneisen_parameter": null, "slope_cm-1_per_GPa": null, "kinetic_energy_and_motion": "Cd 70%, Hg 18%"}, {"frequency_cm-1": 53, "symmetry": "A″", "allowed_in": "Raman and infrared", "gruneisen_parameter": -0.8, "slope_cm-1_per_GPa": -0.7, "kinetic_energy_and_motion": "Cd 57%, Hg 33%"}, {"frequency_cm-1": 57, "symmetry": "A′", "allowed_in": "Raman and infrared", "gruneisen_parameter": -1.0, "slope_cm-1_per_GPa": -0.9, "kinetic_energy_and_motion": "Cd 70%, Hg 19%"}, {"frequency_cm-1": 63, "symmetry": "A′", "allowed_in": "Raman and infrared", "gruneisen_parameter": -0.9, "slope_cm-1_per_GPa": -0.9, "kinetic_energy_and_motion": "Cd 78%"}, {"frequency_cm-1": 65, "symmetry": "A″", "allowed_in": "Raman and infrared", "gruneisen_parameter": -0.9, "slope_cm-1_per_GPa": -0.9, "kinetic_energy_and_motion": "Cd 80%"}, {"frequency_cm-1": 112, "symmetry": "A″", "allowed_in": "Raman and infrared", "gruneisen_parameter": 0.9, "slope_cm-1_per_GPa": 1.6, "kinetic_energy_and_motion": "Cd 61%, Hg 35%"}, {"frequency_cm-1": 117, "symmetry": "A′", "allowed_in": "Raman and infrared", "gruneisen_parameter": 1.2, "slope_cm-1_per_GPa": 2.2, "kinetic_energy_and_motion": "Cd 71%, Hg 24%"}, {"frequency_cm-1": 124, "symmetry": "A′", "allowed_in": "Raman and infrared", "gruneisen_parameter": 1.2, "slope_cm-1_per_GPa": 2.3, "kinetic_energy_and_motion": "Cd 82%"}, {"frequency_cm-1": 124, "symmetry": "A″", "allowed_in": "Raman and infrared", "gruneisen_parameter": 1.2, "slope_cm-1_per_GPa": 2.3, "kinetic_energy_and_motion": "Cd 82%"}, {"frequency_cm-1": 130, "symmetry": "A″", "allowed_in": "Raman and infrared", "gruneisen_parameter": 0.9, "slope_cm-1_per_GPa": 1.9, "kinetic_energy_and_motion": "Cd 89%"}, {"frequency_cm-1": 211, "symmetry": "A′", "allowed_in": "Raman and infrared", "gruneisen_parameter": 2.01, "slope_cm-1_per_GPa": 6.8, "kinetic_energy_and_motion": "S 83%; stretches Hg–S and Cd–S"}, {"frequency_cm-1": 214, "symmetry": "A″", "allowed_in": "Raman and infrared", "gruneisen_parameter": 1.92, "slope_cm-1_per_GPa": 6.5, "kinetic_energy_and_motion": "S 80%, Cd 17%; stretches Cd–S and Hg–S"}, {"frequency_cm-1": 215, "symmetry": "A′", "allowed_in": "Raman and infrared", "gruneisen_parameter": 1.94, "slope_cm-1_per_GPa": 6.6, "kinetic_energy_and_motion": "S 79%, Cd 18%; stretches Cd–S and Hg–S"}, {"frequency_cm-1": 238, "symmetry": "A″", "allowed_in": "Raman and infrared", "gruneisen_parameter": 1.86, "slope_cm-1_per_GPa": 7.1, "kinetic_energy_and_motion": "S 88%; stretches Hg–S and Cd–S"}, {"frequency_cm-1": 241, "symmetry": "A′", "allowed_in": "Raman and infrared", "gruneisen_parameter": 1.81, "slope_cm-1_per_GPa": 7.0, "kinetic_energy_and_motion": "S 87%; stretches Cd–S and Hg–S"}, {"frequency_cm-1": 255, "symmetry": "A″", "allowed_in": "Raman and infrared", "gruneisen_parameter": 1.79, "slope_cm-1_per_GPa": 7.3, "kinetic_energy_and_motion": "S 89%; stretches Cd–S and Hg–S"}, {"frequency_cm-1": 262, "symmetry": "A′", "allowed_in": "Raman and infrared", "gruneisen_parameter": 1.77, "slope_cm-1_per_GPa": 7.4, "kinetic_energy_and_motion": "S 87%; stretches Cd–S"}, {"frequency_cm-1": 267, "symmetry": "A′", "allowed_in": "Raman and infrared", "gruneisen_parameter": 1.72, "slope_cm-1_per_GPa": 7.3, "kinetic_energy_and_motion": "S 88%; stretches Cd–S"}, {"frequency_cm-1": 267, "symmetry": "A″", "allowed_in": "Raman and infrared", "gruneisen_parameter": 1.67, "slope_cm-1_per_GPa": 7.1, "kinetic_energy_and_motion": "S 90%; stretches Cd–S"}, {"frequency_cm-1": 273, "symmetry": "A′", "allowed_in": "Raman and infrared", "gruneisen_parameter": 1.52, "slope_cm-1_per_GPa": 6.6, "kinetic_energy_and_motion": "S 95%; stretches Cd–S and Hg–S"}, {"frequency_cm-1": 274, "symmetry": "A″", "allowed_in": "Raman and infrared", "gruneisen_parameter": 1.54, "slope_cm-1_per_GPa": 6.7, "kinetic_energy_and_motion": "S 96%; stretches Hg–S and Cd–S"}, {"frequency_cm-1": 279, "symmetry": "A″", "allowed_in": "Raman and infrared", "gruneisen_parameter": 1.47, "slope_cm-1_per_GPa": 6.5, "kinetic_energy_and_motion": "S 96%; stretches Cd–S"}, {"frequency_cm-1": 280, "symmetry": "A′", "allowed_in": "Raman and infrared", "gruneisen_parameter": 1.42, "slope_cm-1_per_GPa": 6.4, "kinetic_energy_and_motion": "S 98%; stretches Cd–S"}, {"frequency_cm-1": 292, "symmetry": "A″", "allowed_in": "Raman and infrared", "gruneisen_parameter": 1.56, "slope_cm-1_per_GPa": 7.3, "kinetic_energy_and_motion": "S 92%; stretches Cd–S"}, {"frequency_cm-1": 292, "symmetry": "A′", "allowed_in": "Raman and infrared", "gruneisen_parameter": 1.55, "slope_cm-1_per_GPa": 7.2, "kinetic_energy_and_motion": "S 93%; stretches Cd–S"}, {"frequency_cm-1": 293, "symmetry": "A″", "allowed_in": "Raman and infrared", "gruneisen_parameter": 1.55, "slope_cm-1_per_GPa": 7.2, "kinetic_energy_and_motion": "S 93%; stretches Cd–S"}, {"frequency_cm-1": 294, "symmetry": "A′", "allowed_in": "Raman and infrared", "gruneisen_parameter": 1.56, "slope_cm-1_per_GPa": 7.3, "kinetic_energy_and_motion": "S 92%; stretches Cd–S"}, {"frequency_cm-1": 299, "symmetry": "A″", "allowed_in": "Raman and infrared", "gruneisen_parameter": 1.43, "slope_cm-1_per_GPa": 6.8, "kinetic_energy_and_motion": "S 97%; stretches Cd–S"}], "bulk_modulus_GPa": 63, "percent_change_of_axes_for_1_percent_of_volume": {"a": 0.33, "b": 0.34, "c": 0.33}}, "structure": {"cell": {"a": 7.182, "b": 12.436, "c": 7.188, "beta": 109.53}, "sites": [["Hg", "4a", 0, 0.0841, 0], ["Cd", "4a", 0.0001, 0.25, 0.5002], ["Cd", "4a", 0.4985, 0.0829, 0.5002], ["S", "4a", 0.3729, 0.4159, 0.123], ["S", "4a", 0.3739, 0.2483, 0.6266], ["S", "4a", 0.3774, 0.0837, 0.1266]], "relaxed_in": "r²SCAN+rVV10", "starting_structure": "a calculated one from the Alexandria database"}, "ground_state": {"method": "r²SCAN+rVV10", "program": "dft", "energy_above_hull_meV_per_atom": 18, "magnetic_order": "none"}, "notes_on_the_results": {"notes": ["A separate calculation of its harmonic spectrum, by frozen waves, found no imaginary mode at its own wavevectors."]}, "run_times": {"this_property": ["r²SCAN+rVV10 relaxation in a fixed cell, 7 runs (12 atoms, 135 k-points): from 9 s (1 step) to 54 s (5 steps) on 16 vCPUs, summing to 3.5 min.", "r²SCAN+rVV10 finite-difference Γ-point phonons with their ground state, 4 runs (12 atoms): from 2.1 min (84 k-points) to 22 min (288 k-points) on 16 vCPUs, summing to 48 min.", "Together these used 14 vCPU-hours."]}}